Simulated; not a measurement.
{"formula": "KHC4O4Cl2", "space_group": "P1", "property": "Bader charges", "method": {"name": "r²SCAN, with Bader's analysis of the density", "program": "our DFT code", "known_error": "In our tests on over 100 crystals, our DFT code's and VASP's mean charges of an element differed by 0.01 e in the median, and by about 0.3 e at most, in perchlorates, where our DFT code's match a calculation with all the electrons."}, "notes": ["Sites are numbered by element in the order of the structure's list, and are given only where an element's atoms differ by 0.05 e or more.", "A Bader charge is not an oxidation state: in a salt it's usually smaller, and in an alloy it also counts how the atoms share the space.", "Our own script averages the atoms' charges, and gives any maximum of the density on a bond between two like atoms of a non-metal or metalloid to those atoms.", "The remaining notes are on the crystal's structure and ground state.", "The gap in r²SCAN is typically 20 to 30% too narrow, by our tests."], "values": {"mean_charges_e": {"K": 0.9, "H": 0.67, "C": 0.96, "O": -1.26, "Cl": -0.19}, "charges_of_unlike_sites_e": {"C1": 0.1, "C2": 1.76, "C3": 1.79, "C4": 0.14, "C5": 0.14, "C6": 1.85, "C7": 1.81, "C8": 0.09}, "mean_basin_volumes_Å3": {"K": 20.4, "H": 1.2, "C": 6.9, "O": 16.6, "Cl": 29.3}}, "structure": {"cell": {"a": 5.086, "b": 7.863, "c": 8.936, "alpha": 81.29, "beta": 84.57, "gamma": 89.57}, "sites": [["K", "1a", 0, 0, 0], ["K", "1a", 0.3991, 0.3066, 0.7583], ["H", "1a", 0.2245, 0.6564, 0.8742], ["H", "1a", 0.6985, 0.1508, 0.3627], ["C", "1a", 0.5009, 0.387, 0.1943], ["C", "1a", 0.5196, 0.7957, 0.7498], ["C", "1a", 0.5527, 0.2074, 0.1601], ["C", "1a", 0.6453, 0.5259, 0.1319], ["C", "1a", 0.756, 0.7854, 0.6394], ["C", "1a", 0.8463, 0.1087, 0.6036], ["C", "1a", 0.8855, 0.5167, 0.0202], ["C", "1a", 0.8986, 0.9252, 0.5756], ["O", "1a", 0.4034, 0.6479, 0.7989], ["O", "1a", 0.4471, 0.9336, 0.7876], ["O", "1a", 0.4712, 0.1573, 0.05], ["O", "1a", 0.6738, 0.1043, 0.2592], ["O", "1a", 0.7247, 0.2031, 0.5053], ["O", "1a", 0.9336, 0.1563, 0.7153], ["O", "1a", 0.9537, 0.3736, 0.9892], ["O", "1a", 0.9973, 0.6607, 0.9678], ["Cl", "1a", 0.1684, 0.9119, 0.4482], ["Cl", "1a", 0.2301, 0.3946, 0.3223], ["Cl", "1a", 0.5629, 0.7249, 0.1795], ["Cl", "1a", 0.8376, 0.5851, 0.5934]], "relaxed_in": "r²SCAN", "starting_structure": "a measured one from the Crystallography Open Database"}, "ground_state": {"method": "r²SCAN", "program": "our DFT code", "energy_above_hull_meV_per_atom": 246, "magnetic_order": "none"}, "run_times": {"this_property": ["Our DFT code, r²SCAN single point with Bader charges (24 atoms, 120 k-points): 23 s on 16 vCPUs (AMD EPYC)."]}}